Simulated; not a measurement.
{"formula": "RbPbAsO4", "space_group": "P2_1/m", "property": "relaxed structure and formation energy", "method": {"name": "r²SCAN", "program": "dft", "known_error": "On oxides and halides in our tests, it missed measured formation enthalpies by 0.07 eV per atom and volumes by 1% on average. Its competing phases and elements may have used any of our builds. Put on one zero, their energies agreed within 0.13 meV per atom in nine of ten, but about one magnetic run in fifty ended in another state."}, "notes": ["A learned potential took the relaxation's first steps, and DFT finished it. No distortion of lower symmetry was looked for, except any that an order of spins or orbitals brings, so the crystal may be unstable against one.", "The values with spin–orbit coupling rest on a further run, with no atom moved. All the others leave it out. In our tests on four compounds of Pb, formation energies lay 0.12 eV per atom below measured enthalpies on average without the coupling, and 0.03 below with it.", "The hull is built from a list of measured and predicted phases of these elements, in the same method. Most of those were relaxed by a learned potential and then loosely by DFT, which in a few left the potential's cell as it was.", "Without spin–orbit coupling, which lowers free atoms of Tl, Pb, Bi and Po, the cohesive energy is too high.", "A label such as O1 counts that element's sites, in the structure's order.", "The formation energy is relative to bcc Rb, fcc Pb, black As (not its usual form) and O₂ molecules.", "Our list of phases has no other structure of this formula, so none was compared.", "The gap in r²SCAN is typically 20 to 30% too narrow, by our tests.", "With spin–orbit coupling a gap in r²SCAN is usually too narrow, so it needn't be nearer the real one than the gap without."], "values": {"formation_energy_eV_per_atom": -1.621, "energy_above_hull_meV_per_atom": 0, "cohesive_energy_eV_per_atom": 4.16, "band_gap_eV": 3.91, "gap_is_direct": true, "least_direct_gap_eV": 3.91, "density_g_per_cm3": 5.25, "volume_Å3_per_atom": 19.49, "magnetic_order": "none", "formation_energy_with_spin_orbit_eV_per_atom": -1.58, "band_gap_with_spin_orbit_eV": 3.71, "least_direct_gap_with_spin_orbit_eV": 3.71, "dimensions_of_bonding": 3, "is_polar": false, "nearest_neighbours_Å": {"As–O": 1.68, "Pb–O": 2.31, "Rb–O": 2.84}, "neighbours": {"Rb": "8 O at 2.84 to 3.15 Å", "Pb": "4 O (2 at 2.31, 1 at 2.32 and 1 at 2.73 Å) [PbO₄, all to one side, with angles of 65, 86, 88 and 128°]", "As": "4 O (1 at 1.68, 2 at 1.70 and 1 at 1.72 Å) [AsO₄ tetrahedron]", "O1": "1 As at 1.68 Å, 1 Pb at 2.73 Å and 3 Rb (1 at 2.84 and 2 at 3.15 Å)", "O2": "1 As at 1.72 Å, 1 Pb at 2.32 Å (As–O–Pb 101°) and 1 Rb at 3.06 Å", "O3": "1 As at 1.70 Å, 1 Pb at 2.31 Å (As–O–Pb 116°) and 2 Rb at 3.01 and 3.05 Å"}, "shortest_distances_of_other_pairs_Å": {"Rb–Pb": 3.82, "Pb–Pb": 3.95}, "lowest_mixture_of_other_formulas": [{"formula": "RbPb4(AsO4)3", "space_group": "P6_3", "share_of_atoms": 0.714, "formation_energy_eV_per_atom": -1.524, "structure_is_by_analogy": true}, {"formula": "Rb3AsO4", "space_group": "Pnma", "share_of_atoms": 0.286, "formation_energy_eV_per_atom": -1.857, "structure_is_by_analogy": true}], "energy_above_that_mixture_meV_per_atom": -2}, "structure": {"cell": {"a": 6.335, "b": 5.948, "c": 7.918, "beta": 113.87}, "sites": [["Rb", "2e", 0.1819, 0.25, 0.4527], ["Pb", "2e", 0.305, 0.25, 0.0185], ["As", "2e", 0.7669, 0.25, 0.7997], ["O", "2e", 0.938, 0.25, 0.6842], ["O", "2e", 0.9451, 0.25, 0.0306], ["O", "4f", 0.4064, 0.5197, 0.2486]], "relaxed_in": "r²SCAN", "before_relaxation": {"source": "a calculated one from the Alexandria database", "space_group": "P2_1/m", "cell": {"a": 6.434, "b": 6.106, "c": 7.909, "beta": 111.63}, "sites": [["Rb", "2e", 0.1945, 0.25, 0.4561], ["Pb", "2e", 0.2931, 0.25, 0.0048], ["As", "2e", 0.7664, 0.25, 0.808], ["O", "2e", 0.9357, 0.25, 0.684], ["O", "2e", 0.9425, 0.25, 0.037], ["O", "4f", 0.4061, 0.5219, 0.2358]]}}, "notes_on_the_results": {"notes": ["Through its 4 O, Pb shares an edge with 1 As, and corners with 2 As. Through its 4 O, As shares an edge with 1 Pb, and corners with 2 Pb. That count leaves out Rb.", "The relaxed crystal is itself among the listed phases, one from Alexandria.", "No moments survive from a start with parallel spins.", "The band gap is direct, at a point near k = (0.5, 0.34, −0.5). The valence bands are as high at a point near k = (0.52, 0.36, −0.09), to within 0.01 eV. Here k is in the reciprocal axes of the conventional cell."]}, "run_times": {"relaxation_and_ground_state": ["The learned potential PET-MAD, first guess at the structure, which DFT may not use (14 atoms): 17 s on 4 vCPUs (Intel Xeon).", "r²SCAN single point, 3 runs (14 atoms): from 8 s (24 k-points) to 18 s (160 k-points) on 4 vCPUs (Intel Xeon 6975P-C), summing to 41 s.", "r²SCAN relaxation (14 atoms, 36 k-points, 6 steps): 25 s on 4 vCPUs (Intel Xeon Platinum 8375C).", "r²SCAN single point with band energies, 3 runs (14 atoms, 36 k-points): from 16 s (bands at 39 k-points) to 39 s (bands at 103 k-points) on 4 vCPUs (Intel Xeon), summing to 78 s.", "r²SCAN+SOC single point with band energies (14 atoms, 24 k-points, bands at 15 k-points): 23 s on 4 vCPUs (Intel Xeon Platinum 8488C).", "r²SCAN+SOC single point with band energies (14 atoms, 24 k-points, with a search for the band edges over many further k-points): 22 s on 16 vCPUs (AMD EPYC).", "Together these used 18 vCPU-minutes."]}}